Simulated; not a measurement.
{"material": "ZrBi on 6H-SiC(000-1)", "family": "contacts to silicon carbide", "design": {"semiconductor": "6H-SiC", "face": "(000-1)", "contact": "ZrBi"}, "name": "ZrBi on 6H-SiC(000-1)", "semiconductor": "6H-SiC", "semiconductor_face": "(000-1)", "contact": "ZrBi", "contact_structure": "relaxed from COD 8100032", "contact_space_group": "Cmcm", "spin": "none, so any magnetic order is left out", "terminating_element": null, "segregated_element": null, "method": "Periodic cells of alternating semiconductor and contact, each with two interfaces and its own orientation of the contact, which takes the strain. The learned potential PET-MAD chose each cell's endings and arrangement. Our DFT code then relaxed all but the semiconductor's middle in r²SCAN (PAW, 480 eV). A barrier joins r²SCAN's Fermi level to the bulk's HSE06 band edges through the electrostatic potential in that middle, with spin–orbit coupling in the valence edge. It is the named face's, and the interface energy is the mean of that face's and the opposite one's. The interface energy is against the bulk semiconductor and the strained contact, whose strain energy is the learned potential's, at the chemical potentials given, which are in the middle of any range that is left free, and against the pure element for any added atoms. That with no reservoir has each cell at the potentials that favour it least, of those that the two crystals allow. A relaxation has settled once its forces are under 0.12 eV/Å and the next step promises under 0.03 eV, or once they are under 0.35 eV/Å and two steps have gained under 0.03 eV.", "check_against_measurements": {"summary": "This method failed its comparison with measurements on such contacts. Against 8 published barriers of cleanly laid or reacted contacts on bare 6H-SiC, it was 0.39 eV off (root mean square), and 0.18 eV too high on average. Seven more, on oxygen-covered 3C-SiC, were 0.71 eV too low. Over all 15, the difference between two contacts was 0.51 eV off, which is worse than the 0.41 eV of predicting none, and had the right sign in only 12 of 23 pairs that differ by 0.2 eV or more. Most compounds, and interface energies, are unchecked. The calculated gaps are 0.11 to 0.14 eV under the measured ones in Hara's thesis (Kyoto University). So these values are this method's, and aren't known to be a real contact's.", "properties": {}}, "notes": ["with one cell, the barrier is that of the arrangement found, and another search could give a different one", "on this polar face the barrier is rough, as the potential's slope in the semiconductor's middle is followed in a straight line to the face", "every interface is clean and at 0 K; the search lets the outer 3 to 4 Å of each crystal mix, which for a reactive metal can take up most or all of the contact, as that may be only 11 Å thick", "the search is short and can miss the lowest arrangement, and the barriers have no image lowering or band bending", "the k-mesh is shifted to leave out the zone's centre, so states at a band's very edge aren't sampled; a negative barrier means that the Fermi level lies in the band, and its size is rough", "VASP supplied the band edges' small steps from the k-mesh to the true extrema, and the spin–orbit shift", "the search could add or remove outer atoms, so the element that meets the contact needn't be the one that usually ends this face"], "electron_barrier_eV": 1.28, "hole_barrier_eV": 1.63, "hse06_band_gap_eV": 2.91, "interface_energy_J_per_m2": 1.48, "interface_energy_with_no_reservoir_J_per_m2": 1.77, "values_are": "means over the cells", "cells_without_a_result": 0, "barrier_standard_error_eV": 0.27, "barrier_standard_error_is": "from the 0.27 eV by which such a contact's cells usually scatter", "chemical_potentials_against_the_elements_eV": {"Si": -0.36, "C": -0.36, "Zr": -0.48, "Bi": -0.48}, "cells": [{"contact_face": "(001)", "contact_strains_percent": [5.5, -1.7], "area_angstrom2": 65.6, "formula": "C72Bi27Si72Zr32", "electron_barrier_eV": 1.28, "hole_barrier_eV": 1.63, "interface_energy_J_per_m2": 1.48, "rough_electron_barrier_at_the_opposite_face_eV": 0.67, "k_mesh": [4, 4, 1], "largest_force_eV_per_angstrom": 0.064, "relaxation_settled": true, "thickest_mixed_layer_angstrom": 0.0, "contact_atoms": 59, "contact_atoms_over_3.6_angstrom_from_the_semiconductors": 43, "structure_from_the_learned_potential": {"lattice_angstrom": [[6.153, 5.329, 0.0], [-6.153, 5.329, 0.0], [2.052, 0.849, 45.714]], "species": ["Zr", "Zr", "Zr", "Bi", "Bi", "Bi", "Bi", "Bi", "Bi", "Zr", "Zr", "Zr", "Zr", "Zr", "Si", "Si", "Si", "Si", "Si", "Si", "Si", "Si", "C", "C", "C", "C", "C", "C", "C", "C", "Si", "Si", "Si", "Si", "Si", "Si", "Si", "Si", "C", "C", "C", "C", "C", "C", "C", "C", "Si", "Si", "Si", "Si", "Si", "Si", "Si", "Si", "C", "C", "C", "C", "C", "C", "C", "C", "Si", "Si", "Si", "Si", "Si", "Si", "Si", "Si", "C", "C", "C", "C", "C", "C", "C", "C", "Si", "Si", "Si", "Si", "Si", "Si", "Si", "Si", "C", "C", "C", "C", "C", "C", "C", "C", "Si", "Si", "Si", "Si", "Si", "Si", "Si", "Si", "C", "C", "C", "C", "C", "C", "C", "C", "Si", "Si", "Si", "Si", "Si", "Si", "Si", "Si", "C", "C", "C", "C", "C", "C", "C", "C", "Si", "Si", "Si", "Si", "Si", "Si", "Si", "Si", "C", "C", "C", "C", "C", "C", "C", "C", "Si", "Si", "Si", "Si", "Si", "Si", "Si", "Si", "C", "C", "C", "C", "C", "C", "C", "C", "Zr", "Zr", "Zr", "Zr", "Zr", "Zr", "Bi", "Bi", "Bi", "Zr", "Zr", "Zr", "Bi", "Bi", "Bi", "Bi", "Bi", "Bi", "Zr", "Zr", "Zr", "Bi", "Bi", "Bi", "Zr", "Zr", "Zr", "Zr", "Zr", "Zr", "Bi", "Bi", "Bi", "Bi", "Bi", "Bi", "Zr", "Zr", "Zr", "Bi", "Bi", "Bi", "Zr", "Zr", "Zr"], "cartesian_positions_angstrom": [[2.715, 7.093, -16.088], [0.366, 1.765, -16.087], [-1.538, 7.134, -15.801], [0.578, 9.267, -15.315], [2.489, 3.939, -15.311], [-1.537, 4.12, -15.103], [4.619, 6.281, -13.603], [1.142, 6.387, -13.579], [-4.215, 6.379, -13.581], [0.073, 3.427, -12.529], [-3.146, 3.428, -12.528], [-1.538, 6.238, -12.443], [3.146, 3.653, -12.418], [-0.066, 8.987, -12.415], [3.071, 7.068, -10.404], [0.004, 1.738, -10.404], [-1.538, 4.41, -10.379], [1.523, 4.465, -10.37], [-4.597, 4.467, -10.37], [0.017, 7.122, -10.355], [-3.093, 7.121, -10.354], [4.615, 4.49, -10.305], [-1.538, 6.207, -9.801], [-3.079, 3.535, -9.794], [0.004, 3.534, -9.795], [0.008, 8.906, -9.761], [3.07, 3.576, -9.761], [-4.611, 6.224, -9.739], [1.534, 6.222, -9.739], [4.614, 6.244, -9.724], [-1.538, 6.213, -7.887], [-3.078, 3.545, -7.884], [0.002, 3.545, -7.884], [1.54, 6.218, -7.859], [-4.615, 6.218, -7.859], [0.004, 8.89, -7.865], [3.073, 3.561, -7.864], [4.616, 6.228, -7.85], [-1.537, 7.99, -7.268], [-3.072, 5.324, -7.265], [-0.004, 5.324, -7.266], [1.538, 2.668, -7.254], [-1.538, 2.675, -7.251], [1.54, 7.996, -7.254], [3.077, 5.332, -7.243], [0.001, 0.003, -7.243], [-3.074, 5.328, -5.357], [-1.538, 7.991, -5.355], [-1.538, 2.67, -5.349], [-0.001, 5.328, -5.357], [1.539, 7.996, -5.35], [0.001, 0.001, -5.346], [1.539, 2.667, -5.35], [3.078, 5.33, -5.346], [-4.612, 6.217, -4.726], [3.079, 3.552, -4.724], [-3.077, 3.555, -4.723], [-1.538, 6.216, -4.727], [-0.002, 8.881, -4.724], [4.616, 6.22, -4.722], [0.001, 3.555, -4.723], [1.536, 6.217, -4.726], [-4.615, 6.217, -2.831], [3.077, 3.553, -2.831], [-3.077, 3.553, -2.831], [-1.538, 6.217, -2.831], [0.0, 8.882, -2.831], [4.615, 6.217, -2.831], [0.0, 3.553, -2.831], [1.538, 6.217, -2.831], [0.0, 1.776, -2.204], [1.538, 4.441, -2.204], [-4.615, 4.441, -2.204], [-3.077, 7.105, -2.204], [4.615, 4.441, -2.204], [3.077, 7.105, -2.204], [-1.538, 4.441, -2.204], [0.0, 7.105, -2.204], [0.0, 1.776, -0.317], [1.538, 4.441, -0.317], [-4.615, 4.441, -0.317], [-3.077, 7.105, -0.317], [4.615, 4.441, -0.317], [3.077, 7.105, -0.317], [-1.538, 4.441, -0.317], [0.0, 7.105, -0.317], [-3.077, 5.329, 0.307], [-1.538, 7.993, 0.307], [-1.538, 2.664, 0.307], [0.0, 5.329, 0.307], [1.538, 7.993, 0.307], [0.0, 0.0, 0.307], [1.538, 2.664, 0.307], [3.077, 5.329, 0.307], [-3.077, 5.329, 2.2], [-1.538, 7.993, 2.2], [-1.538, 2.664, 2.2], [0.0, 5.329, 2.2], [1.538, 7.993, 2.2], [0.0, 0.0, 2.2], [1.538, 2.664, 2.2], [3.077, 5.329, 2.2], [0.0, 1.776, 2.831], [1.538, 4.441, 2.831], [-4.615, 4.441, 2.831], [-3.077, 7.105, 2.831], [4.615, 4.441, 2.831], [3.077, 7.105, 2.831], [-1.538, 4.441, 2.831], [0.0, 7.105, 2.831], [-0.003, 1.772, 4.717], [1.538, 4.438, 4.72], [-4.615, 4.438, 4.72], [-3.08, 7.106, 4.715], [4.615, 4.435, 4.722], [3.08, 7.101, 4.717], [-1.538, 4.44, 4.717], [0.003, 7.106, 4.715], [-4.617, 6.217, 5.345], [3.076, 3.549, 5.359], [-3.076, 3.547, 5.348], [-1.539, 6.224, 5.334], [0.001, 8.877, 5.359], [4.615, 6.21, 5.352], [-0.001, 3.547, 5.348], [1.541, 6.218, 5.345], [-1.539, 6.228, 7.207], [-4.614, 6.216, 7.228], [1.537, 6.216, 7.228], [-0.005, 3.546, 7.229], [-3.072, 3.545, 7.23], [4.615, 6.199, 7.238], [3.069, 3.554, 7.246], [0.007, 8.884, 7.247], [-0.015, 5.333, 7.81], [-3.061, 5.332, 7.81], [-1.538, 2.647, 7.857], [-6.141, 5.325, 7.867], [3.064, 5.324, 7.867], [1.536, 2.661, 7.875], [1.54, 7.99, 7.876], [-1.538, 8.0, 7.885], [-0.02, 5.322, 9.685], [-3.056, 5.322, 9.686], [-1.538, 2.565, 9.751], [0.024, 0.022, 9.775], [3.055, 5.351, 9.775], [1.483, 2.648, 9.778], [-1.538, 8.039, 9.782], [1.597, 7.977, 9.78], [-0.023, 3.577, 10.36], [-3.052, 3.578, 10.362], [-4.559, 6.181, 10.383], [1.484, 6.18, 10.384], [4.616, 6.152, 10.405], [-1.538, 6.21, 10.412], [3.055, 3.583, 10.452], [0.023, 8.911, 10.453], [-3.117, 7.14, 12.018], [0.039, 7.141, 12.018], [-1.534, 4.051, 12.036], [1.523, 4.459, 12.245], [-4.594, 4.458, 12.246], [4.617, 4.724, 12.304], [0.366, 1.779, 13.42], [2.713, 7.106, 13.42], [-1.541, 5.908, 14.225], [0.483, 7.905, 15.431], [-1.539, 2.758, 15.525], [2.593, 2.576, 15.436], [0.721, 4.851, 16.244], [4.614, 4.842, 15.907], [-3.797, 4.851, 16.247], [0.486, 1.874, 17.69], [-1.539, 7.217, 17.694], [2.584, 7.203, 17.687], [0.463, 9.428, 18.545], [-1.536, 4.174, 18.51], [2.616, 4.097, 18.541], [0.529, 5.255, 20.514], [4.614, 5.266, 20.534], [-3.596, 5.254, 20.516], [0.521, 2.174, 20.568], [-1.536, 7.498, 20.574], [2.558, 7.504, 20.566], [0.517, 9.454, 22.506], [-1.525, 4.124, 22.5], [2.556, 4.121, 22.513], [0.514, 1.89, 23.455], [-1.524, 7.21, 23.456], [2.556, 7.213, 23.451], [0.514, 4.88, 24.793], [4.608, 4.878, 24.728], [-3.575, 4.879, 24.725], [0.518, 7.984, 25.71], [-1.542, 2.633, 25.707], [2.575, 2.633, 25.71], [0.516, 1.421, 27.618], [-1.482, 6.888, 27.774], [2.513, 6.886, 27.775], [0.512, 4.567, 27.688], [4.483, 4.606, 27.587], [-3.447, 4.606, 27.586]]}, "structure_relaxed_in_r2scan": {"lattice_angstrom": [[6.153, 5.329, 0.0], [-6.153, 5.329, 0.0], [2.054, 0.72, 45.708]], "species": ["Zr", "Zr", "Zr", "Bi", "Bi", "Bi", "Bi", "Bi", "Bi", "Zr", "Zr", "Zr", "Zr", "Zr", "Si", "Si", "Si", "Si", "Si", "Si", "Si", "Si", "C", "C", "C", "C", "C", "C", "C", "C", "Si", "Si", "Si", "Si", "Si", "Si", "Si", "Si", "C", "C", "C", "C", "C", "C", "C", "C", "Si", "Si", "Si", "Si", "Si", "Si", "Si", "Si", "C", "C", "C", "C", "C", "C", "C", "C", "Si", "Si", "Si", "Si", "Si", "Si", "Si", "Si", "C", "C", "C", "C", "C", "C", "C", "C", "Si", "Si", "Si", "Si", "Si", "Si", "Si", "Si", "C", "C", "C", "C", "C", "C", "C", "C", "Si", "Si", "Si", "Si", "Si", "Si", "Si", "Si", "C", "C", "C", "C", "C", "C", "C", "C", "Si", "Si", "Si", "Si", "Si", "Si", "Si", "Si", "C", "C", "C", "C", "C", "C", "C", "C", "Si", "Si", "Si", "Si", "Si", "Si", "Si", "Si", "C", "C", "C", "C", "C", "C", "C", "C", "Si", "Si", "Si", "Si", "Si", "Si", "Si", "Si", "C", "C", "C", "C", "C", "C", "C", "C", "Zr", "Zr", "Zr", "Zr", "Zr", "Zr", "Bi", "Bi", "Bi", "Zr", "Zr", "Zr", "Bi", "Bi", "Bi", "Bi", "Bi", "Bi", "Zr", "Zr", "Zr", "Bi", "Bi", "Bi", "Zr", "Zr", "Zr", "Zr", "Zr", "Zr", "Bi", "Bi", "Bi", "Bi", "Bi", "Bi", "Zr", "Zr", "Zr", "Bi", "Bi", "Bi", "Zr", "Zr", "Zr"], "cartesian_positions_angstrom": [[2.694, 7.206, -16.024], [0.381, 1.877, -16.024], [-1.54, 7.178, -15.84], [0.508, 9.368, -15.292], [2.564, 4.038, -15.291], [-1.539, 4.175, -15.027], [4.614, 6.298, -13.559], [1.029, 6.464, -13.66], [-4.107, 6.462, -13.659], [0.1, 3.403, -12.542], [-3.176, 3.404, -12.541], [-1.538, 6.24, -12.384], [3.159, 3.656, -12.432], [-0.083, 8.986, -12.432], [3.065, 7.043, -10.427], [0.012, 1.714, -10.427], [-1.538, 4.395, -10.402], [1.502, 4.457, -10.381], [-4.578, 4.456, -10.38], [0.025, 7.127, -10.361], [-3.101, 7.126, -10.361], [4.615, 4.465, -10.295], [-1.538, 6.206, -9.797], [-3.069, 3.514, -9.783], [-0.007, 3.514, -9.783], [0.019, 8.902, -9.74], [3.058, 3.573, -9.74], [-4.602, 6.209, -9.738], [1.525, 6.209, -9.738], [4.615, 6.225, -9.729], [-1.538, 6.205, -7.887], [-3.074, 3.538, -7.88], [-0.002, 3.538, -7.88], [1.537, 6.211, -7.861], [-4.613, 6.211, -7.861], [0.006, 8.885, -7.855], [3.071, 3.556, -7.855], [4.615, 6.221, -7.856], [-1.538, 7.985, -7.262], [-3.072, 5.318, -7.258], [-0.004, 5.318, -7.258], [1.536, 2.661, -7.249], [-1.538, 2.665, -7.246], [1.541, 7.99, -7.249], [3.076, 5.328, -7.237], [0.0, -0.0, -7.237], [-3.074, 5.323, -5.355], [-1.538, 7.988, -5.355], [-1.538, 2.665, -5.349], [-0.002, 5.323, -5.355], [1.54, 7.991, -5.35], [0.0, -0.002, -5.345], [1.536, 2.662, -5.35], [3.076, 5.327, -5.345], [-4.612, 6.214, -4.724], [3.078, 3.549, -4.724], [-3.077, 3.551, -4.721], [-1.538, 6.214, -4.726], [-0.001, 8.878, -4.724], [4.615, 6.217, -4.72], [0.0, 3.551, -4.721], [1.536, 6.214, -4.724], [-4.615, 6.217, -2.831], [3.077, 3.553, -2.831], [-3.077, 3.553, -2.831], [-1.538, 6.217, -2.831], [0.0, 8.882, -2.831], [4.615, 6.217, -2.831], [0.0, 3.553, -2.831], [1.538, 6.217, -2.831], [0.0, 1.776, -2.204], [1.538, 4.441, -2.204], [-4.615, 4.441, -2.204], [-3.077, 7.105, -2.204], [4.615, 4.441, -2.204], [3.077, 7.105, -2.204], [-1.538, 4.441, -2.204], [0.0, 7.105, -2.204], [0.0, 1.776, -0.317], [1.538, 4.441, -0.317], [-4.615, 4.441, -0.317], [-3.077, 7.105, -0.317], [4.615, 4.441, -0.317], [3.077, 7.105, -0.317], [-1.538, 4.441, -0.317], [0.0, 7.105, -0.317], [-3.077, 5.329, 0.307], [-1.538, 7.993, 0.307], [-1.538, 2.664, 0.307], [0.0, 5.329, 0.307], [1.538, 7.993, 0.307], [0.0, 0.0, 0.307], [1.538, 2.664, 0.307], [3.077, 5.329, 0.307], [-3.077, 5.329, 2.2], [-1.538, 7.993, 2.2], [-1.538, 2.664, 2.2], [0.0, 5.329, 2.2], [1.538, 7.993, 2.2], [0.0, 0.0, 2.2], [1.538, 2.664, 2.2], [3.077, 5.329, 2.2], [0.0, 1.776, 2.831], [1.538, 4.441, 2.831], [-4.615, 4.441, 2.831], [-3.077, 7.105, 2.831], [4.615, 4.441, 2.831], [3.077, 7.105, 2.831], [-1.538, 4.441, 2.831], [0.0, 7.105, 2.831], [-0.002, 1.773, 4.719], [1.539, 4.439, 4.723], [-4.616, 4.44, 4.723], [-3.079, 7.108, 4.716], [4.616, 4.438, 4.723], [3.078, 7.102, 4.719], [-1.538, 4.441, 4.72], [0.003, 7.107, 4.716], [-4.616, 6.219, 5.341], [3.078, 3.55, 5.352], [-3.077, 3.548, 5.344], [-1.538, 6.226, 5.33], [-0.0, 8.878, 5.353], [4.615, 6.212, 5.346], [-0.0, 3.548, 5.343], [1.54, 6.218, 5.342], [-1.538, 6.229, 7.211], [-4.614, 6.217, 7.23], [1.537, 6.216, 7.231], [-0.004, 3.545, 7.232], [-3.072, 3.545, 7.232], [4.616, 6.202, 7.239], [3.072, 3.554, 7.247], [0.005, 8.883, 7.248], [-0.018, 5.333, 7.81], [-3.059, 5.334, 7.81], [-1.538, 2.651, 7.856], [-6.142, 5.323, 7.859], [3.067, 5.324, 7.858], [1.54, 2.663, 7.868], [1.537, 7.992, 7.868], [-1.538, 7.997, 7.888], [-0.012, 5.32, 9.682], [-3.064, 5.32, 9.682], [-1.538, 2.582, 9.75], [0.017, 0.027, 9.765], [3.061, 5.356, 9.765], [1.494, 2.651, 9.77], [-1.538, 8.038, 9.794], [1.583, 7.98, 9.77], [-0.011, 3.576, 10.348], [-3.065, 3.576, 10.348], [-4.566, 6.185, 10.359], [1.49, 6.185, 10.36], [4.615, 6.17, 10.38], [-1.538, 6.202, 10.425], [3.064, 3.579, 10.442], [0.013, 8.908, 10.442], [-3.146, 7.124, 12.019], [0.07, 7.125, 12.019], [-1.538, 4.126, 12.021], [1.498, 4.46, 12.196], [-4.574, 4.46, 12.196], [4.615, 4.716, 12.246], [0.409, 1.772, 13.502], [2.669, 7.101, 13.502], [-1.537, 5.943, 14.226], [0.488, 7.935, 15.481], [-1.536, 2.751, 15.557], [2.591, 2.605, 15.48], [0.66, 4.856, 16.333], [4.616, 4.837, 16.082], [-3.732, 4.855, 16.335], [0.49, 1.886, 17.724], [-1.536, 7.211, 17.738], [2.589, 7.216, 17.726], [0.483, 9.428, 18.604], [-1.538, 4.146, 18.586], [2.598, 4.099, 18.601], [0.521, 5.206, 20.557], [4.614, 5.227, 20.572], [-3.592, 5.212, 20.555], [0.531, 2.115, 20.594], [-1.532, 7.45, 20.606], [2.543, 7.442, 20.597], [0.516, 9.451, 22.551], [-1.536, 4.121, 22.553], [2.563, 4.123, 22.563], [0.514, 1.896, 23.474], [-1.525, 7.216, 23.479], [2.555, 7.216, 23.476], [0.514, 4.882, 24.828], [4.617, 4.884, 24.75], [-3.586, 4.885, 24.749], [0.514, 7.993, 25.709], [-1.555, 2.655, 25.695], [2.584, 2.654, 25.698], [0.514, 1.504, 27.618], [-1.515, 6.924, 27.75], [2.545, 6.925, 27.748], [0.515, 4.641, 27.716], [4.537, 4.669, 27.605], [-3.508, 4.668, 27.604]]}}], "notes_on_the_results": {"notes": ["the search could add or remove atoms at the chemical potentials given, as if from a reservoir, and the interface energy includes what that gained; had the two crystals been their only source, with pure elements left over, the same cells would give 1.77 J/m², or less if those elements reacted in turn"]}, "run_times": ["structure search with the learned potential PET-MAD (203 atoms): 949 s on 16 vCPUs (AMD EPYC).", "r²SCAN relaxation in our DFT code (203 atoms): 207 s on 16 vCPUs (Intel Xeon).", "r²SCAN single point in our DFT code (203 atoms): 1,254 s on 16 vCPUs (AMD EPYC)."]}